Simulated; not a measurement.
{"formula": "Y2PtGa", "space_group": "P4/mmm", "property": "electric field gradients and quadrupole couplings", "method": {"name": "r²SCAN", "program": "dft", "known_error": "These runs use's own PAW data, which differ from the ground state's."}, "notes": ["The gradients are for atoms at rest. Vzz is the tensor's principal value of largest size. A coupling is the size of eQVzz/h, for the isotope's tabulated quadrupole moment Q (Stone, IAEA, INDC(NDS)-0833, 2021).", "Spin–orbit coupling is left out, which can move the gradients at and beside Pt. In our tests it moved some heavy elements' by next to nothing, and Bi's in Bi₂Se₃ by over half.", "We haven't compared a gradient at Pt with measurement, so the known error doesn't cover it."], "caution": "Some of these results are doubtful; see the notes after them.", "structure": {"cell": {"a": 3.545, "c": 7.001}, "sites": [["Y", "2g", 0, 0, 0.2396], ["Pt", "1c", 0.5, 0.5, 0], ["Ga", "1d", 0.5, 0.5, 0.5]], "relaxed_in": "r²SCAN", "starting_structure": "a calculated one from the Alexandria database"}, "values": {"sites": {"Y": {"Vzz_1e21_V_per_m2": 0.79, "asymmetry": 0.0}, "Pt": {"Vzz_1e21_V_per_m2": -4.36, "asymmetry": 0.0, "Vzz_axis": "along c"}, "Ga": {"Vzz_1e21_V_per_m2": 0.85, "asymmetry": 0.0, "isotope": "69Ga", "quadrupole_coupling_size_MHz": 3.5, "highest_NQR_line_MHz": 1.75}}}, "ground_state": {"method": "r²SCAN", "program": "dft", "energy_above_hull_meV_per_atom": 92, "magnetic_order": "none"}, "notes_on_the_results": {"notes": ["By Löwdin's projections in the DFT code, Pt's d orbitals hold 9.01 electrons, and dxy + dx²−y² − (dxz + dyz)/2 − dz² is +0.01, with z along the axis of Vzz. These counts move charge from anions to cations, so they compare only between sites with like neighbours, and to about 0.03 electron. A positive imbalance makes Vzz more positive, but uneven p orbitals, which aren't counted, often outweigh it.", "The gradient at Pt is what is left of large parts that cancel.", "At Y and Ga, a coarser mesh of k-points may change the gradient by up to a quarter, or by 0.04 × 10²¹ V/m² where it is small.", "The remaining notes are on the crystal's structure and ground state.", "Another structure of this formula, one from Alexandria in space group P2_1/m, lies 64 meV per atom below the crystal."]}, "run_times": {"this_property": ["r²SCAN single point with electric field gradients (4 atoms, 11,264 k-points): 2.1 min on 4 vCPUs (Intel Xeon).", "r²SCAN single point with electric field gradients on a coarser k-mesh as a check (4 atoms, 4,536 k-points): 61 s on 4 vCPUs (Intel Xeon).", "r²SCAN single point (4 atoms, 2,366 k-points): 33 s on 4 vCPUs (Intel Xeon).", "Together these used 15 vCPU-minutes."]}}